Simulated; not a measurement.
{"formula": "Sc3FeZn2", "space_group": "P4/mmm", "property": "magnetic moments under pressure", "method": {"name": "r²SCAN, from cells of slightly less and more volume with the shape and atoms relaxed, at 0 K", "program": "dft", "known_error": "In our tests of r²SCAN on three strongly magnetic metals, the net moment's fall with pressure was within 12% of the measured one in two of them, but three times too small in YFe₂, and in 29 crystals whose d ln m/d ln V was 1 or more, another meta-GGA found no magnetic order in half, and typically differed by a factor of two in the rest."}, "notes": ["The remaining notes are on the crystal's structure and ground state.", "r²SCAN puts the magnetic metals Cr, Fe and Co too low in energy beside many of their compounds, so one that has been made can seem unstable, most of all where that element is among its competing phases.", "r²SCAN can give a metal moments that are too large, or that the real one lacks, and can choose the wrong order."], "caution": "Some of these results are doubtful; see the notes after them.", "structure": {"cell": {"a": 3.271, "c": 10.034}, "sites": [["Sc", "1a", 0, 0, 0], ["Sc", "2g", 0, 0, 0.3452], ["Fe", "1d", 0.5, 0.5, 0.5], ["Zn", "2h", 0.5, 0.5, 0.1719]], "relaxed_in": "r²SCAN", "starting_structure": "a calculated one from the Alexandria database"}, "values": {"log_moment_slope_with_log_volume": 1.42, "hydrostatic_bulk_modulus_GPa": 77.9}, "ground_state": {"method": "r²SCAN", "program": "dft", "energy_above_hull_meV_per_atom": 67, "magnetic_order": "ferromagnetic", "kind_of_order_is_decided_in_this_method": false}, "notes_on_the_results": {"notes": ["With 2% less and more volume (steps of 0.02 in ln V), and the shape and atoms relaxed, in the same magnetic order, the pressure changes by +1.62 and −1.50 GPa, which is a bulk modulus of 77.9 GPa. Each 1% of volume changes a by 0.31% and c by 0.38%.", "The integral of the spin density's size, which is 0.66 μB per atom, changes by −2.98% when squeezed and by +2.69% when stretched, so d ln m/d ln V is 1.42. The net moment changes by −0.055 and +0.061 μB per formula unit.", "Its elastic constants didn't settle whether the structure is mechanically stable, and these results are for it with its symmetry kept.", "The remaining notes are on the crystal's structure and ground state.", "The magnetic order is undecided, since the lowest states are too close to rank with confidence."]}, "run_times": {"this_property": ["r²SCAN relaxation in a fixed cell, 5 runs (6 atoms, 864 k-points, spin-polarised): from 10 s (1 step) to 18 s (3 steps) on 16 vCPUs (AMD EPYC), summing to 77 s."]}}